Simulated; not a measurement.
{"formula": "Y2PtAuAl4", "space_group": "Amm2", "property": "plasma frequency and Fermi velocity", "method": {"name": "r²SCAN", "program": "The DFT code and BoltzTraP2 26.3.1", "known_error": "In our tests on 28 metals, its plasma frequencies missed the measured ones by 13% in the median and were mostly too high, most of all in the magnets Fe and FeSn, at 1.7 and 2.6 times the measured."}, "notes": ["BoltzTraP2 interpolated the bands from 630 irreducible k-points. The sums over the Fermi surface are at 300 K, without spin–orbit coupling. The plasma frequency is Drude's, unscreened. All electrons are taken to have one mean free path λ, which isn't calculated. Correlations that make electrons heavier are left out."], "structure": {"cell": {"a": 6.857, "b": 4.329, "c": 10.29}, "sites": [["Y", "2a", 0, 0, 0], ["Y", "2b", 0.5, 0, 0.1487], ["Pt", "2a", 0, 0, 0.2826], ["Au", "2b", 0.5, 0, 0.8643], ["Al", "4c", 0.1925, 0, 0.7131], ["Al", "4c", 0.2992, 0, 0.4338]], "relaxed_in": "r²SCAN", "starting_structure": "a calculated one from the Open Quantum Materials Database"}, "values": {"plasma_frequency_eV": 3.48, "rms_fermi_velocity_1e5_m_per_s": 6.15, "resistivity_times_mean_free_path_1e-16_ohm_m2": 27.1, "lowest_plasma_frequency_eV": 2.41, "highest_plasma_frequency_eV": 4.21, "resistivity_times_mean_free_path_along_best_axis_1e-16_ohm_m2": 18.8, "resistivity_times_mean_free_path_along_worst_axis_1e-16_ohm_m2": 50.7}, "ground_state": {"method": "r²SCAN", "program": "dft", "energy_above_hull_meV_per_atom": 9, "magnetic_order": "none"}, "notes_on_the_results": {"notes": ["The plasma frequency is 4.21 eV along b, 3.58 along c and 2.41 along a, with a root mean square of 3.48. On their own k-mesh, these sums have 0.23 states per eV and atom at the Fermi level.", "The resistivity times λ is 18.8 × 10⁻¹⁶ Ω m² along b, 26.5 along c and 50.7 along a, with a harmonic mean of 27.1."]}, "run_times": {"this_property": ["r²SCAN single point with band energies (8 atoms, 288 k-points, bands at 102 k-points): 27 s on 4 vCPUs (AMD EPYC).", "r²SCAN single point with band energies, 4 runs (8 atoms, 288 k-points): from 13 s (bands at 240 k-points) to 21 s (bands at 630 k-points) on 16 vCPUs (AMD EPYC), summing to 64 s.", "BoltzTraP2, band interpolation and Boltzmann transport, 3 runs (8 atoms, 4 bands): from 4 s (102 irreducible k-points) to 5 s (630 irreducible k-points) on 4 vCPUs (AMD EPYC), summing to 14 s.", "Together these used 20 vCPU-minutes."]}}